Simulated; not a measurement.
{"film": "amorphous In–Zn oxide (In:Zn = 1:3)", "defect": "one N in place of an O", "series": "N atoms in place of O in amorphous In–Zn oxide (In:Zn = 1:3), from site to site", "method": "Plane-wave PAW DFT in our DFT code, at the one k-point (¼, ¼, ¼) and at the film's own fixed lattice. r²SCAN found the structures, with the middle of a smooth cutoff at 330 eV in the searches and then at 540 eV. HSE06, DD-PBE0 and HISS are single points at those structures, at 510 eV. DD-PBE0 has 1/ε∞ = 0.252 of exact exchange, by the film's calculated ε∞, and HISS is a double range-separated hybrid. An even number of electrons was relaxed without spin, and then tested for a lower magnetic state in r²SCAN, but not in the hybrids. \"HSE06, relaxed\" is no single point, but has each structure converged again in HSE06. At each charge DFT relaxed starting structures about the site. Where a first round of those gave a form of the wanted sort, with an even number of electrons, a learned potential proposed more. The lowest form of that sort was taken, which needn't be the lowest in the cell. Where hops were searched, it then settled, step by step, into any lower minimum that it reaches with its charge kept, either over less than 0.2 eV or, if that minimum is no hop away, by a way no higher than its lowest hop. The film wasn't annealed about it. At −1 it's the ion N³⁻ at the chosen O's site, or within 2.5 Å of it. At 0 that N has one hole, and at +1 it's bonded to a neighbouring O, wherever the two then lie. A lone N with two holes, or one that is bonded to several O, wasn't searched. A single hole counts as trapped if two atoms have at least 0.45 of its spin in r²SCAN, by Hirshfeld's moments. r²SCAN tends to spread a hole, and to distort the film too little about it. It may find none where a hybrid would, and the hybrids' single points may bind one too weakly. That, or a missed form, would make the correlation energy U too low. A formation energy has the Fermi level at the same method's conduction edge, counts N from ½N₂ and O from ½O₂ at rest, and has Kumagai and Oba's correction for a charge's images. A level (q/q′) is the Fermi level at which those charges' lowest forms tie. Unless they say otherwise, levels are counted from the same method's conduction edge in the perfect cell, with its atoms at rest, so a positive one is in the band. The valence edge is that cell's highest filled level, and a level under it means that the holes would rather be in the band. Two charges' forms may lie at different places, and what is calculated from both then includes the energy of that move. The edges are from a 2×2×2 mesh through Γ. Electrons that spread over more than a quarter of the atoms are the band's, and give no value. Atoms' charges and spins, lengths and harmonic wavenumbers are r²SCAN's, the last with all but the defect's own atoms held. A free energy adds the ideal gases, those atoms' modes and an O₂'s spin states, less the chosen O's three modes for each O of the film that those atoms include or replace, and no other change in the film's vibrations or edges. To see whether the glass itself had relaxed, each of r²SCAN's forms was undone and relaxed, which can miss a gain. A form one hop away wasn't, and may include one. It's the end of a hop that was recorded, and others may end lower. In, Ga and Zn count as bonded to O, F or N within 2.65, 2.35 and 2.5 Å, and to Cl within 0.35 more. Two anions are bonded within 2.1 Å, or 2.3 with Cl. A metal's count of O leaves out an added O₂. Its bond to O is broken or made if it passes that length by 0.15 Å on both sides. Coordinates are in Å from the middle of the defect's anions, or from the O that has most of a lone hole, as are a form's distances to the chosen site and to other forms. The film's change leaves out any atom that is added or taken out, with its bonds.", "film's_making": "The film is modelled by 7 cubic, periodic and stoichiometric cells of 153 atoms, with no surface and no hydrogen of their own. A learned potential cooled each from a melt, at 30 K/ps from 1,900 to 700 K, at no pressure. Most compositions were cooled more slowly, but those like this one then tend to crystallise. 3 more of this film's cells were dropped for beginning to crystallise. r²SCAN relaxed the cells to zero pressure, though a cube keeps a shear stress of about 1 GPa, and aged them: it put a vacancy (neutral, and +2) or a proton at each O, or a hydride beside each metal atom, relaxed, undid that and relaxed again, and kept any form that was over 0.04 eV lower with no O–O or metal–metal bond. A wider search can still find lower ones. A sputtered or ALD film isn't made so, and its structure may differ.", "known_errors": "At 30 sites of ten such defects in three compositions, r²SCAN's search was repeated with up to twice the starts and other random shakes. Of their 55 forms, 51 kept their energy within 0.05 eV. The other four differed by 0.3 to 0.5 eV (20 to 35% of r²SCAN's mean gap), two each way, so a search can miss a lower form. In cells four times as large, relaxed again in r²SCAN at the lower cutoff and with no new search, 55 formation energies moved by 0.13 eV, and 39 levels by 0.12 (root mean squares; both about 9% of that gap). Those of charged added O, of two holes and of two trapped electrons moved by up to 0.5. At the same structures, 16 r²SCAN levels differed in VASP by 0.04 eV, and 47 formation energies by 0.08 (root mean squares; 3 and 6% of that gap). From each method's conduction edge, 27 two-electron levels of added O, and of N, F or Cl in an O's place, lay on average 0.60 eV higher in r²SCAN than in the RPA with G₀W₀'s edge, and 0.42 higher in HSE06 (20 and 14% of G₀W₀'s gap). DD-PBE0's and HISS's differed from the RPA's by 2 and 4% of it (root mean squares).", "lab_check": "No energy or level of this defect in an amorphous film was compared with a measurement, so those and their trends with composition are unchecked. In crystals, the enthalpies of making Zn₃N₂, GaN and InN from their metals' oxides and N₂, with O₂ given off, were compared with measured ones, at 298 K and with r²SCAN's harmonic modes. HSE06's were 8% too low (0.39 eV for each N; a root mean square), which misses our bar of 0.2 eV, DD-PBE0's 8%, r²SCAN's 6% and HISS's 3%. HSE06's changes between metals were off by 22% of the measured changes, within our bar of 50%. In crystalline ZnO, the (0/−1) level's depth under the conduction edge was compared with a measured optical threshold. HSE06's was 45% too shallow (0.95 eV), which misses our bar of 0.3 eV, r²SCAN's 72%, DD-PBE0's 30% and HISS's 27%, though a threshold can overstate a level's depth. There HSE06 puts most of the neutral form's hole on N, as is observed. The level's change between oxides is unchecked. HSE06's gap of amorphous InGaZnO₄ is 21% under measured ones, and DD-PBE0's and HISS's are 8 to 9% over.", "cell": {"atoms": "In18 Zn54 O81", "side_Å": 12.46, "film's_density_g/cm³": 6.03}, "site": "cell 6, site 146 (InZn3), an O that was chosen at random, apart from its cell's others", "that_O_in_the_perfect_film": {"its_metals_(and_how_many_O_each_has)": "Zn at 1.93 Å (4 O), Zn at 1.96 Å (4 O), In at 2.17 Å (6 O), Zn at 2.19 Å (4 O)", "Bader_charge_e": -1.28, "electron's_potential_energy_over_the_mean_at_O_eV": -0.18, "atoms_within_3.5_Å_of_it_xyz": "O 0.00 0.00 0.00; Zn 0.92 1.66 -0.31; Zn -1.34 0.15 -1.43; In 0.62 -2.04 0.37; Zn -1.17 1.24 1.38; O -2.09 1.71 -0.26; O 0.12 2.70 1.45; O 2.69 -1.56 -0.33; O -1.64 -2.52 1.11; O -0.08 -2.93 -1.34; O 0.69 -1.97 2.50; O -2.12 0.11 2.50; O 2.79 1.80 -0.49; O -0.81 -0.31 -3.25; Zn 3.42 0.13 0.25; Zn 0.88 -0.34 3.34"}, "cell's_gap_eV": {"r²SCAN": 0.94, "HSE06": 2.08, "DD-PBE0": 2.78, "HISS": 2.96, "HSE06, relaxed": 2.11}, "calculated_static_permittivity_in_the_correction": 13.3, "charges": [{"charge": "+1", "starting_structures": "42, of which 1 shared their charge with a band, or had no bond to hold it", "it_is": "N bonded to an O", "bonds": ["O–N at 1.487 Å"], "its_anions": [{"atom": "O", "its_metals_(and_how_many_O_each_has)": "Zn at 1.97 Å (4 O), Zn at 2.01 Å (4 O)", "Bader_charge_e": -0.87}, {"atom": "N", "its_metals_(and_how_many_O_each_has)": "Zn at 1.91 Å (2 O), Zn at 1.96 Å (3 O), In at 2.18 Å (5 O)", "Bader_charge_e": -0.85}], "from_the_chosen_site_Å": 0.8, "film's_change": {"furthest_move": "O by 3.01 Å", "move_over_0.5_Å": "5 O, 2 Zn and 1 In", "bonds_broken": "3 In–O and 5 Zn–O", "bonds_made": "1 In–O and 5 Zn–O"}, "atoms_within_3.5_Å_xyz": "O -0.03 0.39 0.63; N 0.03 -0.39 -0.63; Zn 0.76 1.06 -1.74; Zn -1.57 -0.40 -1.67; Zn -1.81 1.29 0.88; Zn 0.56 -0.51 2.29; In 0.37 -2.51 -0.26; O -2.64 1.12 -0.94; Zn 3.01 -0.29 -0.36; O 0.39 -2.40 1.88; O 2.56 1.42 -1.16; O -2.78 -0.08 1.81; O 2.47 -2.02 -0.98; O -0.10 2.86 -1.92", "its_own_atoms'_wavenumbers_cm⁻¹": [828, 632, 515, 458, 336, 266], "highest_filled_Kohn–Sham_level,_where_it's_over_the_valence_edge_and_lies_at_the_defect,_from_the_conduction_edge_eV": {"r²SCAN": -0.48, "HSE06": -1.46, "DD-PBE0": -2.17, "HISS": -2.31, "HSE06, relaxed": -1.4}, "formation_energy_eV": {"r²SCAN": 4.61, "HSE06": 4.79, "DD-PBE0": 5.12, "HISS": 5.54, "HSE06, relaxed": 4.79}, "of_which_the_images'_correction_in_r²SCAN_eV": 0.08, "to_add_for_a_free_energy_eV": {"against": "1 bar of N₂ and 0.2 bar of O₂"}}, {"charge": "0", "starting_structures": "8, of which 2 shared their charge with a band, or had no bond to hold it", "its_anions": [{"atom": "N", "its_metals_(and_how_many_O_each_has)": "Zn at 1.91 Å (3 O), Zn at 1.94 Å (3 O), In at 2.17 Å (5 O)", "Bader_charge_e": -1.12, "spin": 0.78}], "atoms_with_at_least_0.1_of_the_hole's_spin": [{"atom": "N", "its_metals_(and_how_many_O_each_has)": "Zn at 1.91 Å (3 O), Zn at 1.94 Å (3 O), In at 2.17 Å (5 O)", "Bader_charge_e": -1.12, "spin": 0.78, "is_the_defect's_own_atom": true}], "from_the_chosen_site_Å": 0.25, "film's_change": {"furthest_move": "O by 0.51 Å", "move_over_0.5_Å": "1 O"}, "atoms_within_3.5_Å_xyz": "N 0.00 0.00 0.00; Zn -1.42 0.24 -1.25; Zn 0.81 1.76 -0.04; In 0.58 -2.01 0.60; Zn -1.42 1.62 1.73; O -2.18 1.86 0.01; O 2.66 -1.48 -0.12; O -0.89 -0.20 -3.11; O -1.72 -2.42 1.32; O 0.02 2.88 1.67; O 2.69 1.94 -0.25; O 0.61 -1.85 2.75; Zn 3.33 0.24 0.45; O -0.01 -3.26 -0.98; O -2.14 0.24 2.70", "formation_energy_eV": {"r²SCAN": 4.37, "HSE06": 4.49, "DD-PBE0": 4.49, "HISS": 4.56, "HSE06, relaxed": 4.48}}, {"charge": "−1", "starting_structures": "25", "it_is": "a nitride ion", "its_anions": [{"atom": "N", "its_metals_(and_how_many_O_each_has)": "Zn at 1.89 Å (2 O), Zn at 1.92 Å (3 O), Zn at 2.04 Å (3 O), In at 2.12 Å (5 O)", "Bader_charge_e": -1.49}], "from_the_chosen_site_Å": 0.08, "film's_change": {"furthest_move": "O by 0.46 Å", "bonds_broken": "1 Zn–O"}, "atoms_within_3.5_Å_xyz": "N 0.00 0.00 0.00; Zn 0.97 1.53 -0.56; Zn -1.36 0.16 -1.35; Zn -1.00 1.19 1.31; In 0.67 -1.97 0.39; O -2.14 1.85 -0.16; O 2.78 -1.53 -0.26; O 0.01 2.85 1.60; O 0.65 -1.94 2.57; O -2.13 0.24 2.52; O -1.77 -2.52 1.22; O -0.83 -0.29 -3.24; O 2.83 1.88 -0.46; Zn 3.42 0.20 0.32; Zn 0.83 -0.27 3.35; O 0.03 -3.29 -1.12", "its_own_atoms'_wavenumbers_cm⁻¹": [670, 528, 436], "highest_filled_Kohn–Sham_level,_where_it's_over_the_valence_edge_and_lies_at_the_defect,_from_the_conduction_edge_eV": {"r²SCAN": -0.4, "HSE06": -1.36, "DD-PBE0": -2.06, "HISS": -2.12, "HSE06, relaxed": -1.39}, "formation_energy_eV": {"r²SCAN": 4.11, "HSE06": 3.93, "DD-PBE0": 3.63, "HISS": 3.73, "HSE06, relaxed": 3.9}, "of_which_the_images'_correction_in_r²SCAN_eV": 0.12, "to_add_for_a_free_energy_eV": {"against": "1 bar of N₂ and 0.2 bar of O₂"}}], "between_the_charges'_forms_in_r²SCAN_Å": {"+1 and 0": 1.0, "+1 and −1": 0.9, "0 and −1": 0.2}, "levels_from_the_conduction_edge_eV": {"(+1/−1)": {"r²SCAN": -0.25, "HSE06": -0.43, "DD-PBE0": -0.74, "HISS": -0.9, "HSE06, relaxed": -0.45}, "(+1/0)": {"r²SCAN": -0.24, "HSE06": -0.3, "DD-PBE0": -0.63, "HISS": -0.98, "HSE06, relaxed": -0.31}, "(0/−1)": {"r²SCAN": -0.25, "HSE06": -0.55, "DD-PBE0": -0.86, "HISS": -0.83, "HSE06, relaxed": -0.58}}, "those_levels_over_the_valence_edge_eV": {"(+1/−1)": {"r²SCAN": 0.7, "HSE06": 1.65, "DD-PBE0": 2.04, "HISS": 2.06, "HSE06, relaxed": 1.67}, "(+1/0)": {"r²SCAN": 0.7, "HSE06": 1.77, "DD-PBE0": 2.15, "HISS": 1.98, "HSE06, relaxed": 1.8}, "(0/−1)": {"r²SCAN": 0.69, "HSE06": 1.52, "DD-PBE0": 1.92, "HISS": 2.13, "HSE06, relaxed": 1.53}}, "correlation_energy_U,_the_second_electron's_level_less_the_first's_eV": {"r²SCAN": -0.01, "HSE06": -0.25, "DD-PBE0": -0.23, "HISS": 0.15, "HSE06, relaxed": -0.27}, "stablest_of_these_charges_at_the_conduction_edge,_before_any_hop": {"r²SCAN": "−1", "HSE06": "−1", "DD-PBE0": "−1", "HISS": "−1", "HSE06, relaxed": "−1"}, "those_methods_agree_on_it": true, "formation_energy_of_this_site's_bare_vacancy,_before_any_settling_elsewhere,_by_charge_eV": {"+2": {"r²SCAN": 2.79, "HSE06": 3.04, "DD-PBE0": 3.68, "HISS": 4.26, "HSE06, relaxed": 3.06}, "0": {"r²SCAN": 3.9, "HSE06": 3.75, "DD-PBE0": 3.77, "HISS": 4.2, "HSE06, relaxed": 3.74}}, "energy_of_filling_it_from_½N₂,_with_electrons_at_the_conduction_edge_eV": {"from charge 0 to −1": {"r²SCAN": 0.21, "HSE06": 0.18, "DD-PBE0": -0.14, "HISS": -0.47, "HSE06, relaxed": 0.16}, "from charge +2 to −1": {"r²SCAN": 1.33, "HSE06": 0.89, "DD-PBE0": -0.05, "HISS": -0.52, "HSE06, relaxed": 0.84}}, "note_on_the_runs": "A run of rough relaxations has up to four, with the time of all and the steps of the longest.", "run_times": ["rough r²SCAN relaxations of a search, in our DFT code, 36 runs (153 atoms): 80 to 1,389 s each on 4 vCPUs (AMD EPYC, Intel Xeon).", "relaxations with a learned potential, and not DFT, 2 runs (153 atoms): 5 s each on one shared H100.", "r²SCAN relaxation and single point, in our DFT code, 5 runs (153 atoms): 175 to 391 s each on 8 vCPUs (AMD EPYC, Intel Xeon).", "single points in HSE06, DD-PBE0, HISS, with the search for lower states, in our DFT code, 3 runs (153 atoms): 48 to 112 s each on one H100.", "HSE06 relaxation and single point, in our DFT code, 3 runs (153 atoms): 20 to 44 s each on one H100.", "r²SCAN force constants by finite differences, in our DFT code, 3 runs (153 atoms): 210 to 284 s each on 8 vCPUs (AMD EPYC).", "the molecule N₂ in each method, with its modes, in our DFT code (2 atoms): 166 s on 8 vCPUs (AMD EPYC).", "the molecule O₂ in each method, in our DFT code (2 atoms): 72 s on one H200.", "rough r²SCAN relaxations of a search, in our DFT code (153 atoms): 47 s on 8 vCPUs (AMD EPYC).", "single points in HSE06, DD-PBE0, HISS, with the search for lower states, in our DFT code (153 atoms): 36 s on one H200.", "HSE06 relaxation and single point, in our DFT code (153 atoms): 17 s on one H200.", "single points in r²SCAN, HSE06, DD-PBE0, HISS, with the search for lower states, in our DFT code (153 atoms): 91 s on one H200.", "single points in HSE06, with the search for lower states, in our DFT code (153 atoms): 29 s on one H200."]}